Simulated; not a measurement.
{"formula": "CaCo2B2", "space_group": "Fddd", "property": "electric field gradients and quadrupole couplings", "method": {"name": "r²SCAN", "program": "dft", "known_error": "In our tests on 74 crystals, 83 quadrupole couplings of various elements lay typically 10% from the measured ones, and within 25% four times in five, though small ones can be far off."}, "notes": ["The gradients are for atoms at rest. Vzz is the tensor's principal value of largest size. A coupling is the size of eQVzz/h, for the isotope's tabulated quadrupole moment Q (Stone, IAEA, INDC(NDS)-0833, 2021).", "The remaining notes are on the crystal's structure and ground state.", "r²SCAN puts the magnetic metals Cr, Fe and Co too low in energy beside many of their compounds, so one that has been made can seem unstable, most of all where that element is among its competing phases."], "caution": "Some of these results are doubtful; see the notes after them.", "values": {"sites": {"Ca": {"Vzz_1e21_V_per_m2": 2.69, "asymmetry": 0.06, "isotope": "43Ca", "quadrupole_coupling_size_MHz": 2.66, "highest_NQR_line_MHz": 0.569}, "Co": {"Vzz_1e21_V_per_m2": -2.28, "asymmetry": 0.61, "isotope": "59Co", "quadrupole_coupling_size_MHz": 23.2, "highest_NQR_line_MHz": 4.78}, "B": {"Vzz_1e21_V_per_m2": 1.07, "asymmetry": 0.76, "Vzz_axis": "at 79° to its shortest bond (to Co)", "isotope": "11B", "quadrupole_coupling_size_MHz": 1.05, "highest_NQR_line_MHz": 0.574}}}, "structure": {"origin_choice": 2, "cell": {"a": 5.57, "b": 8.647, "c": 9.905}, "sites": [["Ca", "8a", 0.125, 0.125, 0.125], ["Co", "16g", 0.125, 0.125, 0.4978], ["B", "16f", 0.125, 0.4495, 0.125]], "relaxed_in": "r²SCAN", "starting_structure": "a calculated one from the Alexandria database"}, "ground_state": {"method": "r²SCAN", "program": "dft", "energy_above_hull_meV_per_atom": 33, "magnetic_order": "none"}, "notes_on_the_results": {"notes": ["By Löwdin's projections, B's p orbital along the axis of Vzz holds 0.83 electrons, and the two across it 0.92 each on average. These counts move charge from anions to cations, so they compare only between sites with like neighbours, and to about 0.03 electron. In our tests an imbalance of under 0.2 electron followed the gradient poorly.", "At Ca and Co, a coarser mesh of k-points may change the gradient by up to a quarter, or by 0.04 × 10²¹ V/m² where it is small.", "The remaining notes are on the crystal's structure and ground state.", "The crystal lies 33 meV per atom above another structure of this formula, one from OQMD in space group I4/mmm."]}, "run_times": {"this_property": ["r²SCAN single point with electric field gradients, 2 runs (10 atoms): 22 s (1,536 k-points) and 24 s (16×16×16 k-mesh) on 16 vCPUs (Intel Xeon).", "r²SCAN single point (10 atoms, 720 k-points): 23 s on 4 vCPUs (Intel Xeon).", "Together these used 14 vCPU-minutes."]}}